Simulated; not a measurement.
{"formula": "MoMn3Ga2C2", "space_group": "P3m1", "property": "relaxed structure and formation energy", "method": {"name": "r²SCAN", "program": "dft", "known_error": "On magnetic metals in our tests, it missed measured formation enthalpies by 0.08 eV per atom and volumes by 2% on average. Its competing phases and elements may have used any of our builds. Put on one zero, their energies agreed within 0.13 meV per atom in nine of ten, but about one magnetic run in fifty ended in another state."}, "notes": ["A learned potential took the relaxation's first steps, and DFT finished it. No distortion of lower symmetry was looked for, except any that an order of spins or orbitals brings, so the crystal may be unstable against one.", "The hull is built from a list of measured and predicted phases of these elements, in the same method. Most of those were relaxed by a learned potential and then loosely by DFT, which in a few left the potential's cell as it was.", "In our tests the cohesive energies of 22 transition metals missed by 0.4 eV per atom on average, and a compound carries its elements' errors in proportion.", "The states at the Fermi level are averaged over about 0.1 eV.", "A label such as Mn1 counts that element's sites, in the structure's order.", "Our list of phases has no other structure of this formula, so none was compared.", "r²SCAN can give a metal moments that are too large, or that the real one lacks, and can choose the wrong order."], "caution": "Some of these results are doubtful; see the notes after them.", "values": {"formation_energy_eV_per_atom": -0.152, "energy_above_hull_meV_per_atom": 34, "cohesive_energy_eV_per_atom": 4.68, "band_gap_eV": 0.0, "states_at_fermi_level_per_eV_per_atom": 0.46, "unenhanced_sommerfeld_coefficient_mJ_per_K2_per_mol_of_atoms": 1.07, "density_g_per_cm3": 7.45, "volume_Å3_per_atom": 11.82, "magnetic_order": "antiferromagnetic", "kind_of_order_is_decided_in_this_method": false, "net_moment_μB_per_formula_unit": 0.0, "dimensions_of_bonding": 3, "is_polar": true, "nearest_neighbours_Å": {"Mn–C": 1.98, "Mo–C": 2.11, "Mn–Ga": 2.65}, "neighbours": {"Mo": "3 C at 2.11 Å, 3 Ga at 2.74 Å, 3 Mn at 2.84 Å and 6 Mo at 2.94 Å", "Mn1 and Mn2": "3 C at 1.99 Å, 3 Ga at 2.66 Å and 9 Mn at 2.68 to 2.94 Å", "Mn3": "3 C at 1.98 Å, 3 Ga at 2.65 Å, 3 Mo at 2.84 Å and 6 Mn at 2.94 Å", "Ga1": "6 Mn (3 at 2.65 and 3 at 2.66 Å) and 6 Ga at 2.94 Å [anticuboctahedron]", "Ga2": "3 Mn at 2.66 Å, 3 Mo at 2.74 Å and 6 Ga at 2.94 Å [anticuboctahedron]", "C1": "6 Mn at 1.99 Å [CMn₆ octahedron, angles 85 to 95°]", "C2": "3 Mn at 1.98 Å and 3 Mo at 2.11 Å [CMn₃Mo₃ octahedron, angles 88 to 96°]"}, "lowest_mixture_of_other_formulas": [{"formula": "Mn2GaC", "space_group": "P6_3/mmc", "share_of_atoms": 0.5, "formation_energy_eV_per_atom": -0.173, "structure_is_by_analogy": true}, {"formula": "MoC", "space_group": "P-6m2", "share_of_atoms": 0.25, "formation_energy_eV_per_atom": -0.159, "structure_is_from": "the Materials Project"}, {"formula": "MnGa", "space_group": "P4/mmm", "share_of_atoms": 0.25, "formation_energy_eV_per_atom": -0.236, "structure_is_from": "the Materials Project"}], "energy_above_that_mixture_meV_per_atom": 34}, "structure": {"cell": {"a": 2.94, "c": 12.626}, "sites": [["Mo", "1a", 0, 0, 0], ["Mn", "1a", 0, 0, 0.3324], ["Mn", "1b", "1/3", "2/3", 0.4968], ["Mn", "1b", "1/3", "2/3", 0.8196], ["Ga", "1a", 0, 0, 0.6587], ["Ga", "1b", "1/3", "2/3", 0.1704], ["C", "1c", "2/3", "1/3", 0.4151], ["C", "1c", "2/3", "1/3", 0.9006]], "relaxed_in": "r²SCAN", "before_relaxation": {"source": "a calculated one from the Open Quantum Materials Database", "space_group": "P3m1", "cell": {"a": 2.961, "c": 12.44}, "sites": [["Mo", "1a", 0, 0, 0], ["Mn", "1a", 0, 0, 0.3362], ["Mn", "1b", "1/3", "2/3", 0.4977], ["Mn", "1b", "1/3", "2/3", 0.8215], ["Ga", "1a", 0, 0, 0.6596], ["Ga", "1b", "1/3", "2/3", 0.1738], ["C", "1c", "2/3", "1/3", 0.4169], ["C", "1c", "2/3", "1/3", 0.8989]]}}, "notes_on_the_results": {"notes": ["Through its 3 C, Mo shares edges with 3 Mn, and corners with 6 Mo (Mo–C–Mo 88°) and 3 Mn. Through their 3 C, Mn1 and Mn2 each share edges with 3 Mn, and corners with 9 Mn (Mn–C–Mn 95 to 180°). Through its 3 C, Mn3 shares edges with 3 Mo, and corners with 3 Mo and 6 Mn (Mn–C–Mn 96°). That count leaves out Ga.", "The formation energy is relative to bcc Mo, antiferromagnetic δ-Mn (lower in r²SCAN than its usual form), α-Ga and graphite.", "The magnetic order is undecided, since the lowest states are too close to rank with confidence."]}, "run_times": {"relaxation_and_ground_state": ["The learned potential PET-OMat, first guess at the structure, which DFT may not use (8 atoms): 11 s on 4 vCPUs (AMD EPYC).", "r²SCAN single point, 14 runs (8 atoms): from 11 s (128 k-points, spin-polarised) to 29 s (972 k-points, spin-polarised) on 4 vCPUs (AMD EPYC), summing to 4.3 min.", "r²SCAN single point, 16 runs (spin-polarised): from 11 s (8 atoms, 1,156 k-points) to 37 s (16 atoms, 384 k-points, light settings) on 16 vCPUs (AMD EPYC), summing to 6.3 min.", "r²SCAN relaxation, 6 runs (spin-polarised): from 12 s (8 atoms, 441 k-points, 5 steps) to 59 s (16 atoms, 240 k-points, 7 steps) on 16 vCPUs (AMD EPYC), summing to 3.2 min.", "r²SCAN single point with band energies (16 atoms, 578 k-points, bands at 122 k-points, spin-polarised): 35 s on 16 vCPUs (AMD EPYC).", "Together these used 3.0 vCPU-hours."]}}